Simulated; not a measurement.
{"formula": "VFeNiGa", "space_group": "F-43m", "property": "magnetocrystalline anisotropy and orbital moments", "method": {"name": "r²SCAN with spin–orbit coupling, in the projected form, by second variation, summed by tetrahedra", "program": "dft", "known_error": "On 20 ferromagnetic metals in our tests, given their measured structures and orders, it had the measured easy direction for 16 and the anisotropy constant within a factor of two for 10, but another order can reverse its sign. r²SCAN has no unique form for spins that can tilt. On 60 random magnets with small cells, in the DFT code but with smearing, older PAW data and coarser k-meshes, the spin–orbit part in its multicollinear form, which we trust less, differed from the projected form's by a median of 21%, and had the other sign for 6. In the projected form, second variation came within 10% of self-consistent runs for 56 of the 58 of those that had both."}, "notes": ["The anisotropy is for 0 K, and includes the dipolar energy. We haven't tested the orbital moments against measurements.", "The remaining notes are on the crystal's structure and ground state.", "r²SCAN puts the magnetic metals Cr, Fe and Co too low in energy beside many of their compounds, so one that has been made can seem unstable, most of all where that element is among its competing phases.", "r²SCAN can give a metal moments that are too large, or that the real one lacks, and can choose the wrong order."], "caution": "The crystal's structure or ground state is in some doubt; see the notes after the results.", "structure": {"cell": {"a": 5.771}, "sites": [["V", "4a", 0, 0, 0], ["Fe", "4c", 0.25, 0.25, 0.25], ["Ni", "4d", 0.75, 0.75, 0.75], ["Ga", "4b", 0.5, 0.5, 0.5]], "relaxed_in": "r²SCAN", "starting_structure": "a calculated one from the Open Quantum Materials Database"}, "values": {"anisotropy_constant_MJ_per_m3": -0.48, "anisotropy_energy_meV_per_magnetic_atom": -0.14, "easy_plane_at_right_angles_to": "c", "direction_is_clear_of_the_k_point_error": true, "orbital_moments_μB": {"spins along c": {"Fe": 0.027, "Ni": 0.012}, "spins along a": {"Fe": 0.029, "Ni": 0.005}}}, "ground_state": {"method": "r²SCAN", "program": "dft", "energy_above_hull_meV_per_atom": 38, "magnetic_order": "antiferromagnetic"}, "notes_on_the_results": {"notes": ["In the calculated order, spins are opposed in 2/3 of the Fe–Fe pairs at 4.08 Å and in none at 5.77 Å. The real crystal's pattern can be another.", "Spin–orbit coupling is added to the collinear state by second variation. In r²SCAN the spin moments within atomic spheres are Fe ±2.09, Ni ±0.08 μB.", "The spins lie in the plane at right angles to c. Along c they cost 0.145 meV per magnetic atom more, so K = −0.48 MJ/m³, to within about 0.01 from the k-points and how they are summed. The order has less symmetry than the crystal, and this is for the domain whose spins are reversed by the shortest step along [011] and kept by that along [110].", "In meV per magnetic atom, the energy along a less that along c is made of −0.127 from spin–orbit coupling in second variation with smearing, −0.001 from removing the smearing and −0.016 from the dipolar fields between the atoms (without a sample's shape). Half the change in each element's spin–orbit energy is V +0.007, Fe −0.104, Ni −0.035, Ga +0.006. That splits what two elements cause together equally between them, and would add up to the first part if second order were exact.", "Orbital moments are means over a site's atoms, projected on orthogonalised (Löwdin) atomic orbitals, in second variation, and positive where parallel to the atom's spin.", "The dipolar part is summed over the spin density of the run without spin–orbit coupling. It leaves out each atom's field on itself, taking an atom to be all the points that lie nearest to it.", "In its projected form, r²SCAN sees the spin density only along the direction that is being tested, so a tilt of the spins away from that direction has no exchange field.", "The finest k-mesh has 4,536 points. The directions' energies are summed on it by tetrahedra, which have no smearing but converge more slowly with the k-mesh. The density, the spin and orbital moments and the elements' shares have a Gaussian smearing of 0.1 eV. The PAW data and the cutoff, of 561 eV, are the defaults of the DFT code.", "The remaining notes are on the crystal's structure and ground state.", "In its magnetic order, a distortion strains the crystal by up to 0.9%, which is averaged out in the structure that is given."]}, "run_times": {"this_property": ["r²SCAN single point (8 atoms, 567 k-points, spin-polarised): 43 s on 4 vCPUs (Intel Xeon).", "NumPy and SciPy, dipolar sum over the spin density: 5 s on 4 vCPUs (Intel Xeon).", "r²SCAN single point with force-theorem magnetic anisotropy, continued from the converged state (8 atoms, 567 k-points, 4,536-point k-mesh for the non-self-consistent bands, spin-polarised): 10 min on 4 vCPUs (Intel Xeon).", "Together these used 45 vCPU-minutes."]}}